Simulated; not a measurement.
{"formula": "CaFe4Sn6", "space_group": "I-42m", "property": "Bader charges", "method": {"name": "r²SCAN, with Bader's analysis of the density", "program": "our DFT code", "known_error": "In our tests on over 100 crystals, our DFT code's and VASP's mean charges of an element differed by 0.01 e in the median, and by about 0.3 e at most, in perchlorates, where our DFT code's match a calculation with all the electrons."}, "notes": ["Sites are numbered by element in the order of the structure's list, and are given only where an element's atoms differ by 0.05 e or more.", "A range is over the atoms of one site, which the magnetic order or its distortion makes unlike.", "A Bader charge is not an oxidation state: in a salt it's usually smaller, and in an alloy it also counts how the atoms share the space.", "Our own script averages the atoms' charges, and gives any maximum of the density on a bond between two like atoms of a non-metal or metalloid to those atoms.", "Electrons between the atoms, as in an electride, count as an atom's unless the density has a maximum there.", "The values leave out spin–orbit coupling.", "The remaining notes are on the crystal's structure and ground state.", "r²SCAN puts the magnetic metals Cr, Fe and Co too low in energy beside many of their compounds, so one that has been made can seem unstable, most of all where that element is among its competing phases. r²SCAN puts grey tin, the reference for Sn, about 0.1 eV per atom too far below white tin, the metal (against the real difference in Mehl et al., arXiv:2010.07168). So a metal's formation energy can be about 0.1 eV too high for each Sn atom, as our fit to measured intermetallics also finds, with a wide scatter. That changes its energy above the hull only where elemental Sn is a competing phase.", "r²SCAN can give a metal moments that are too large, or that the real one lacks, and can choose the wrong order."], "caution": "The crystal's structure or ground state is in some doubt; see the notes after the results.", "structure": {"cell": {"a": 6.849, "c": 9.586}, "sites": [["Ca", "2a", 0, 0, 0], ["Fe", "8i", 0.1514, 0.1514, 0.4308], ["Sn", "4c", 0, 0.5, 0], ["Sn", "8i", 0.1883, 0.1883, 0.7136]], "relaxed_in": "r²SCAN", "starting_structure": "a guess, made by putting other elements into a known structure and scaling its cell"}, "values": {"mean_charges_e": {"Ca": 1.36, "Fe": -0.09, "Sn": -0.17}, "charges_of_unlike_sites_e": {"Fe": {"from": -0.14, "to": -0.04}, "Sn1": -0.19, "Sn2": -0.15}, "mean_basin_volumes_Å3": {"Ca": 14.5, "Fe": 13.9, "Sn": 25.7}}, "ground_state": {"method": "r²SCAN", "program": "our DFT code", "energy_above_hull_meV_per_atom": 156, "magnetic_order": "antiferromagnetic", "kind_of_order_is_decided_in_this_method": false}, "notes_on_the_results": {"notes": ["The remaining notes are on the crystal's structure and ground state.", "The magnetic order is undecided, since the lowest states are too close to rank with confidence.", "In its magnetic order, a distortion strains the crystal by up to 1.8% and shifts atoms by up to 0.09 Å, which is averaged out in the structure that is given."]}, "run_times": {"this_property": ["Our DFT code, r²SCAN single point with Bader charges (22 atoms, 192 k-points, spin-polarised): 94 s on 16 vCPUs (AMD EPYC)."]}}